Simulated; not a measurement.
{"formula": "Mg6RhAu5", "space_group": "Cmmm", "property": "Bader charges", "method": {"name": "r²SCAN, with Bader's analysis of the density", "program": "our DFT code", "known_error": "In our tests on over 100 crystals, our DFT code's and VASP's mean charges of an element differed by 0.01 e in the median, and by about 0.3 e at most, in perchlorates, where our DFT code's match a calculation with all the electrons."}, "notes": ["Sites are numbered by element in the order of the structure's list, and are given only where an element's atoms differ by 0.05 e or more.", "A Bader charge is not an oxidation state: in a salt it's usually smaller, and in an alloy it also counts how the atoms share the space.", "Our own script averages the atoms' charges, and gives any maximum of the density on a bond between two like atoms of a non-metal or metalloid to those atoms.", "Electrons between the atoms, as in an electride, count as an atom's unless the density has a maximum there.", "The values leave out spin–orbit coupling."], "structure": {"cell": {"a": 4.6, "b": 13.842, "c": 6.394}, "sites": [["Mg", "4k", 0, 0, 0.2451], ["Mg", "8n", 0, 0.3375, 0.2437], ["Rh", "2b", 0.5, 0, 0], ["Au", "2c", 0.5, 0, 0.5], ["Au", "4i", 0, 0.1635, 0], ["Au", "4j", 0, 0.1715, 0.5]], "relaxed_in": "r²SCAN", "starting_structure": "a calculated one from the Alexandria database"}, "values": {"mean_charges_e": {"Mg": 1.62, "Rh": -1.62, "Au": -1.61}, "charges_of_unlike_sites_e": {"Au1": -1.74, "Au2": -1.67, "Au3": -1.49}, "mean_basin_volumes_Å3": {"Mg": 5.6, "Rh": 26.6, "Au": 28.7}}, "ground_state": {"method": "r²SCAN", "program": "our DFT code", "energy_above_hull_meV_per_atom": 13, "magnetic_order": "none"}, "notes_on_the_results": {"notes": ["The remaining notes are on the crystal's structure and ground state.", "The crystal's relaxation began in space group P2/m with 12 atoms in the primitive cell, and ended within 0.03 Å of the higher symmetry of space group Cmmm."]}, "run_times": {"this_property": ["Our DFT code, r²SCAN single point with Bader charges (12 atoms, 440 k-points): 19 s on 16 vCPUs (AMD EPYC)."]}}